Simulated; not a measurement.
{"formula": "Fe2PSe3", "space_group": "Pm", "property": "orbital make-up of the electronic states", "method": {"name": "r²SCAN, with Löwdin's projections of the states", "program": "our DFT code", "known_error": "In our tests on 61 crystals, our DFT code and VASP agreed within 0.05 eV on a centre and 1 point on a share nine times in ten, but another choice of orbitals often changes a share by 10 to 60% of itself, and typically moves a centre by 0.1 eV, or by 0.3 for an early metal's d and 0.7 for a metal's p."}, "notes": ["Our DFT code projects the states on free atoms' orbitals, made orthogonal by Löwdin's method, and our own script averages over energy, so counts and shares are approximate.", "A shell's centre is the mean energy of the middle 80% of its filled states, over all its element's atoms, and its marks are the means around their 10% and 90% points. Its count includes its share of the bonds, so a formally empty shell has one too.", "Energies are from the Fermi level, and states are counted down to −12 eV, or −17 for P 3p and Se 4p. A shell may have gaps between its marks, so its centre is a mean and needn't be a level. Weight in a distant band can pull a mark far out, and the centre too.", "Densities of states are of both spins, and are converged to about 5%, except beside narrow peaks and in dips. Those at the Fermi level are averaged over about 0.1 eV, so beside a steep edge they take in its tail.", "The rest of the states lies in shells that aren't named, such as most elements' outer s, or in no orbital, as between the atoms. Most metals' empty p shells aren't projected on, so their neighbours' counts and shares take in part of that weight.", "These states are calculated without spin–orbit coupling, which would split Se 4p.", "The remaining notes are on the crystal's structure and ground state.", "Without a U, r²SCAN can turn an insulating sulfide or selenide with moments into a metal, as r²SCAN did GaV₄S₈ in our tests, though most such metals had no gap in HSE06 either.", "r²SCAN can give a metal moments that are too large, or that the real one lacks, and can choose the wrong order."], "values": {"filled_shells": {"Fe 3d": {"electrons_per_atom": 6.9, "centre_eV": -1.77, "lower_mark_eV": -4.3, "upper_mark_eV": -0.5}, "P 3p": {"electrons_per_atom": 3.5, "centre_eV": -3.73, "lower_mark_eV": -7.6, "upper_mark_eV": -1.5}, "Se 4p": {"electrons_per_atom": 4.3, "centre_eV": -4.33, "lower_mark_eV": -7.2, "upper_mark_eV": -1.7}}, "states_at_the_fermi_level_per_eV_per_atom": 0.084, "mean_states_per_eV_per_atom_in_ranges_from_the_fermi_level": {"−1.5 to 0 eV": 0.98, "−0.3 to 0 eV": 0.34, "0 to 0.3 eV": 0.062, "0 to 1.5 eV": 0.37}, "shares_at_the_fermi_level_percent": {"Fe 3d": 52, "Se 4p": 35, "P 3p": 8, "the rest": 5}, "states_at_the_fermi_level_per_eV_per_atom_of_its_element": {"Fe 3d": 0.13, "P 3p": 0.041, "Se 4p": 0.059}}, "structure": {"cell": {"a": 4.784, "b": 3.458, "c": 5.733, "beta": 90.04}, "sites": [["Fe", "1a", 0, 0, 0], ["Fe", "1b", 0.4824, 0.5, 0.486], ["P", "1a", 0.1946, 0, 0.3544], ["Se", "1a", 0.8071, 0, 0.615], ["Se", "1b", 0.2875, 0.5, 0.8626], ["Se", "1b", 0.7074, 0.5, 0.1233]], "relaxed_in": "r²SCAN", "starting_structure": "a calculated one from the Open Quantum Materials Database"}, "ground_state": {"method": "r²SCAN", "program": "our DFT code", "energy_above_hull_meV_per_atom": 76, "magnetic_order": "antiferromagnetic"}, "notes_on_the_results": {"notes": ["Within 1.5 eV of the Fermi level the density of states, per eV and atom and averaged over about 0.1 eV, is highest (1.50) at −0.90 eV. It stays above half of that from −1.88 to −0.38 eV, which reaches beyond those 1.5 eV. Within 1.5 eV of the Fermi level it is lowest (0.055) at +0.10 eV."]}, "run_times": {"this_property": ["Our DFT code, r²SCAN single point with density of states (12 atoms, 240 k-points, 1,596-point k-mesh for the density of states, spin-polarised): 98 s on 16 vCPUs (AMD EPYC)."]}}